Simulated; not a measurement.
{"formula": "Y4BiTeSe2", "space_group": "P2/m", "property": "plasma frequency and Fermi velocity", "method": {"name": "r²SCAN+rVV10", "program": "The DFT code and BoltzTraP2 26.3.1", "known_error": "In our tests on 28 metals, its plasma frequencies missed the measured ones by 13% in the median and were mostly too high, most of all in the magnets Fe and FeSn, at 1.7 and 2.6 times the measured."}, "notes": ["BoltzTraP2 interpolated the bands from 2006 irreducible k-points. The sums over the Fermi surface are at 300 K, without spin–orbit coupling. The plasma frequency is Drude's, unscreened. All electrons are taken to have one mean free path λ, which isn't calculated. Correlations that make electrons heavier are left out."], "values": {"plasma_frequency_eV": 3.46, "rms_fermi_velocity_1e5_m_per_s": 5.73, "resistivity_times_mean_free_path_1e-16_ohm_m2": 24.7, "lowest_plasma_frequency_eV": 2.83, "highest_plasma_frequency_eV": 3.79, "resistivity_times_mean_free_path_along_best_axis_1e-16_ohm_m2": 20.9, "resistivity_times_mean_free_path_along_worst_axis_1e-16_ohm_m2": 36.0}, "structure": {"cell": {"a": 7.291, "b": 4.206, "c": 7.381, "beta": 109.21}, "sites": [["Y", "2m", 0.2368, 0, 0.7203], ["Y", "2n", 0.2562, 0.5, 0.2763], ["Bi", "1a", 0, 0, 0], ["Te", "1e", 0.5, 0.5, 0], ["Se", "1f", 0, 0.5, 0.5], ["Se", "1g", 0.5, 0, 0.5]], "relaxed_in": "r²SCAN+rVV10", "starting_structure": "a calculated one from the Alexandria database"}, "ground_state": {"method": "r²SCAN+rVV10", "program": "dft", "energy_above_hull_meV_per_atom": 32, "magnetic_order": "none"}, "notes_on_the_results": {"notes": ["The plasma frequency is 3.79 eV along a, 3.68 along b and 2.83 normal to the ab plane, with a root mean square of 3.46. On their own k-mesh, these sums have 0.37 states per eV and atom at the Fermi level.", "The resistivity times λ is 20.9 × 10⁻¹⁶ Ω m² along a, 21.9 along b and 36.0 normal to the ab plane, with a harmonic mean of 24.7."]}, "run_times": {"this_property": ["r²SCAN+rVV10 single point with band energies, 7 runs (8 atoms, 240 k-points): from 12 s (bands at 104 k-points) to 41 s (bands at 2,006 k-points) on 16 vCPUs (AMD EPYC), summing to 2.2 min.", "BoltzTraP2, band interpolation and Boltzmann transport, 4 runs (8 atoms, 4 bands): from 4 s (104 irreducible k-points) to 17 s (2,006 irreducible k-points) on 4 vCPUs (AMD EPYC), summing to 29 s.", "Together these used 38 vCPU-minutes."]}}